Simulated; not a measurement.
{"formula": "FePd6Pt", "space_group": "P4/mmm", "property": "magnetic ground state among collinear orders", "method": {"name": "r²SCAN", "program": "dft", "known_error": "On metals of V to Ni other than oxides and halides in our tests, it told rightly whether a magnet has a net moment or is an antiferromagnet in 82 of 96, made strong magnets' net moments 14% too large on average, and gave moments to 13 of 22 that have no magnetic order. Its competing phases and elements may have used any of our builds. Put on one zero, their energies agreed within 0.13 meV per atom in nine of ten, but about one magnetic run in fifty ended in another state."}, "notes": ["The moments are spins alone, and a site's is that within a sphere whose radius is about 0.4 of its atom's shortest bond.", "A label such as Pd1 counts that element's sites, in the structure's order.", "The values with spin–orbit coupling rest on a further run, with no atom moved and the spins started along c. All the others leave it out.", "Moments that are too large can reverse the polarisation's sign, as they do in iron.", "r²SCAN puts the magnetic metals Cr, Fe and Co too low in energy beside many of their compounds, so one that has been made can seem unstable, most of all where that element is among its competing phases.", "In our tests r²SCAN made most magnetic metals' net moments too large, a few by over half. A weak moment can be several times too large, and even a large one may not be real."], "caution": "Some of these results are doubtful; see the notes after them.", "structure": {"cell": {"a": 5.515, "c": 3.872}, "sites": [["Fe", "1a", 0, 0, 0], ["Pd", "2f", 0, 0.5, 0], ["Pd", "4k", 0.2453, 0.2453, 0.5], ["Pt", "1c", 0.5, 0.5, 0]], "relaxed_in": "r²SCAN", "starting_structure": "a calculated one from the Alexandria database"}, "values": {"magnetic_order": "ferromagnetic", "kind_of_order_is_decided_in_this_method": true, "net_moment_μB_per_formula_unit": 5.78, "magnetisation_T": 0.57, "site_moments_μB": {"Fe": 3.59, "Pd1": 0.35, "Pd2": 0.36, "Pt": 0.27}, "spin_polarisation_at_fermi_level_percent": -66, "with_spin_orbit": {"sizes_of_spin_moments_μB": {"Fe": 3.59, "Pd": 0.32, "Pt": 0.21}, "net_spin_moment_μB_per_formula_unit": 5.51}, "without_it_on_the_same_k_points": {"sizes_of_spin_moments_μB": {"Fe": 3.59, "Pd": 0.34, "Pt": 0.24}, "net_spin_moment_μB_per_formula_unit": 5.64}, "list_of_orders": [{"order": "parallel spins", "energy_meV_per_magnetic_atom": 0}, {"order": "spins opposed in none of the Fe–Fe pairs at 3.87 Å and 1/4 at 5.51 Å", "energy_meV_per_magnetic_atom": 49}, {"order": "spins opposed in none of the Fe–Fe pairs at 3.87 Å and half at 5.51 Å", "energy_meV_per_magnetic_atom": 84}, {"order": "spins opposed in all of the Fe–Fe pairs at 3.87 Å and all at 5.51 Å", "energy_meV_per_magnetic_atom": 99}]}, "ground_state": {"method": "r²SCAN", "program": "dft", "energy_above_hull_meV_per_atom": 35}, "notes_on_the_results": {"notes": ["By their coarse meshes of k-points, the list's energies can be several meV off.", "The polarisation is averaged over about 0.1 eV, and is negative since it favours the minority spin.", "This is the lowest state found from nine collinear starts. The list's distances and energies, per Fe, are from rougher runs with fewer k-points, on the structure relaxed from parallel spins. With the two compared states relaxed and with the full k-points, the best other state of short period (spins opposed in none of the pairs at 3.87 Å and half at 5.51 Å) lies 74 meV per Fe higher. An order that turns over less often, as with two layers up and two down, or unevenly, as with one spin in four, lies closer to parallel spins, at +49 meV per Fe in the rougher runs, but isn't counted as the best other state. The list leaves out further states, from +112 up."]}}